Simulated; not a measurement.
{"formula": "La2Ni4ZnGe3", "space_group": "P-4m2", "property": "optical response and colour of a metal", "method": {"name": "r²SCAN", "program": "dft", "known_error": "In our tests on 21 metals, its reflectance near 633 nm missed the measured one by 4 percentage points in the median, but by 19 to 28 in copper, TiN and AuAl₂, and in an earlier test by 38 in VN."}, "notes": ["The spectrum is that of independent particles, without local fields or spin–orbit coupling. The free electrons' damping isn't calculated, but taken as 0.1 eV. The transitions between bands are smeared by 0.1 eV, and their lifetimes, which would smooth peaks and dips, are left out.", "A reflectance is a flat surface's at normal incidence, and the colour is that of its mirror reflection in daylight. They and ε are means over polarisations. The film is free-standing and has that mean ε, and the sunlight is AM1.5G. The sphere is far smaller than the wavelength, and a value for a range is a mean over photon energy.", "r²SCAN misplaces the f levels of La, so the transitions from or to them are unreliable.", "The lowest plasmon is taken as the first energy at which ε₁ rises through zero with an ε₂ under 2, or under 5 if that zero is sharp. The strongest peak of energy loss can lie far higher. Over 8 eV ε₁ often grazes zero, so the plasmon can be many eV wide, and another zero could have counted. Its energy hasn't been tested against measurement."], "values": {"unscreened_plasma_energy_of_free_electrons_eV": 3.83, "least_unscreened_plasma_energy_over_polarisations_eV": 3.06, "polarisation_of_plasmon_and_onset": "across c", "lowest_plasmon_eV": 14.63, "interband_onset_eV": null, "reflectance_percent": {"450 nm": 42, "550 nm": 49, "633 nm": 57, "650 nm": 57}, "permittivity_at_633_nm": {"ε1": -4.4, "ε2": 16}, "interband_ε2": {"0.5 eV": 83, "0.75 eV": 37, "1 eV": 23, "1.25 eV": 19, "1.5 eV": 17, "2 eV": 15, "3 eV": 10, "5 eV": 7.8}, "plasmonic_quality_−ε1/ε2_at_633_nm": 0.27, "colour_CIELAB": {"L*": 76, "a*": 3, "b*": 8, "C*": 9}, "sunlight_absorbed_by_an_opaque_piece_percent": 42, "daylight_through_a_10_nm_film_percent": 33, "width_of_hyperbolic_range_eV": 0.0, "absorption_of_a_small_sphere_in_water_um2_per_um3": {"400 to 700 nm": 21, "700 to 1350 nm": 6.8}, "mean_interband_ε2_from_800_to_2500_nm": 31}, "structure": {"cell": {"a": 4.198, "c": 9.665}, "sites": [["La", "2g", 0, 0.5, 0.2477], ["Ni", "1a", 0, 0, 0], ["Ni", "1b", 0.5, 0.5, 0], ["Ni", "2g", 0, 0.5, 0.6258], ["Zn", "1c", 0.5, 0.5, 0.5], ["Ge", "1d", 0, 0, 0.5], ["Ge", "2g", 0, 0.5, 0.876]], "relaxed_in": "r²SCAN", "starting_structure": "a calculated one from the Alexandria database"}, "ground_state": {"method": "r²SCAN", "program": "dft", "energy_above_hull_meV_per_atom": 0, "magnetic_order": "none"}, "notes_on_the_results": {"notes": ["The free electrons' plasma energy is 3.83 eV (4.2 across c and 3.1 along c). The plasmon is given for light polarised across c, where the crystal conducts best. That polarisation's ε₁ first rises through zero at 1.46 eV, but with an ε₂ of 18 that is too damped to count as a plasmon. The lowest zero that is sharp, or has little loss, is the plasmon at 14.63 eV.", "Up to 8 eV, the mean ε₂ of the transitions between bands has a local peak of 8.3 at 6.7 eV. For light polarised across c, the ε₂ of the transitions between bands is already over 1 at 0.3 eV, the lowest energy that is looked at, so no onset is given. A clear window, in which it stays under 1 just above the plasmon, is looked for only where the plasmon lies under 5 eV.", "The absorption of a small sphere of it in water has no strong, clear peak between 0.5 and 5 eV, but rises to 59 μm² per μm³ by 5 eV. The sphere's plasmon needs ε₁ near −3.5 and a small ε₂.", "From 2.41 eV to 3.35 eV, ε₁ is negative for one polarisation and positive for another, and that is the widest of several such stretches. But to count as hyperbolic it has to be larger in size than ε₂ in both, and no such range is 0.05 eV wide. Within that stretch it comes nearest at 2.51 eV, where ε is −2.6 + 12i across c and 1.8 + 7.5i along c."]}, "run_times": {"this_property": ["r²SCAN single point with independent-particle optics (10 atoms, 384 k-points, 192-point k-mesh for the optics, 172 bands, k·p interpolation between the k-points): 2.3 min on 4 vCPUs (AMD EPYC)."]}}